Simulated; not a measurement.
{"formula": "CaCuSF", "space_group": "P4/nmm", "property": "point defect", "of": {"defect": "S on F's site"}, "method": {"name": "r²SCAN supercell at one k-point, searched from several starting structures in PBEsol, corrected for its size, and set against HSE06's band edges", "program": "VASP 6.6.1, with our DFT code for the band edges and the permittivity, and pydefect 0.10.1 for the correction", "known_error": "This sort of defect wasn't checked systematically, but donors' levels deeper than 0.1 eV were 0.4 eV from measured ones on average, and anion vacancies' 0.6 eV, and localised holes were up to 0.8 eV too deep; formation energies were 0.5 eV off for Schottky and Frenkel pairs, nearly all in halides, and a like calculation of neutral oxygen vacancies was 0.8 eV off."}, "notes": ["Charges from +1 to −1 were calculated, in a supercell of 64 atoms whose images lie 10.7 Å apart. There, at one mean-value k-point, away from Γ, VASP relaxed eight defect structures with PBEsol, and then, with r²SCAN, the best at each charge that the defect held. A relaxation stops, often at its first step in the second functional, once it is predicted to gain under 4 meV more in the first or 8 meV in the second, and that gain is counted. One that runs out of steps may have up to 50 meV left. The size correction (after Kumagai and Oba) uses a static permittivity of 12.2 to 14.8 by axis.", "F₂ is taken as no richer than at 1000 K and 1 bar, and all else is at 0 K.", "The remaining notes are on the crystal's structure and ground state.", "r²SCAN puts Cu's and Ag's filled d levels too high, so such a compound's gap is typically 0.6 to 1.1 eV too narrow, and can close."], "caution": "Some of these results are doubtful; see the notes after them.", "values": {"host_band_gap_eV": 2.9, "stable_charges": [0, -1], "further_charges_may_be_stable": true, "transition_levels": [{"charges": "0/-1", "above_valence_band_eV": 0.14, "below_conduction_band_eV": 2.75}], "formation_energy_with_fermi_level_at_valence_band_top_eV": {"0": 3.89, "-1": 4.03}, "formation_energy_with_fermi_level_in_mid_gap_eV": 2.58, "growth_for_these_energies": {"favours_the_defect": "most", "chemical_potentials_from_elements_at_0_K_eV": {"S": -0.67, "F": -4.24}, "in_equilibrium_with": ["elemental Cu", "solid CaF₂ from the Materials Project", "solid CaS from the Materials Project", "solid Cu₃S₂ (structure by analogy)"]}, "unpaired_electrons": {"0": 1, "-1": 0}}, "structure": {"origin_choice": 2, "cell": {"a": 3.784, "c": 8.382}, "sites": [["Ca", "2c", 0.25, 0.25, 0.3402], ["Cu", "2a", 0.75, 0.25, 0], ["S", "2c", 0.25, 0.25, 0.8247], ["F", "2b", 0.75, 0.25, 0.5]], "relaxed_in": "r²SCAN", "starting_structure": "a calculated one, made by putting other elements into a structure from the Materials Project or the Crystallography Open Database and relaxing it with the learned potential PET-OMat"}, "ground_state": {"method": "r²SCAN", "program": "our DFT code", "energy_above_hull_meV_per_atom": 3, "magnetic_order": "none"}, "notes_on_the_results": {"notes": ["Aligned by the mean electrostatic potential, HSE06's valence-band top lies 0.68 eV below r²SCAN's, and its conduction-band bottom 0.11 eV above r²SCAN's, whose gap is 2.11 eV with the supercell's settings. Unless it is said below, a deep level stays put while those edges move, so its depth changes by that edge's shift.", "At the level (0/−1) the hole is localised on a pair of S that were 3.39 Å apart, though it is at the point of spreading. Its energy is taken from the orbital that it empties, in the distorted cell with that orbital filled, since r²SCAN would spread it out, and moves with the valence-band top from r²SCAN to HSE06. In our tests holes that spread this far over their neighbours came out 0.2 to 0.3 eV too deep in a cell of the usual size. So this acceptor may really be shallow. It isn't known whether the defect can turn positive, since no starting structure put a second hole into the first one's distortion.", "At a charge of −1, it has 4 Ca at 2.50 Å and 4 F at 2.83 Å, where F had 4 Ca at 2.32 Å and 4 F at 2.68 Å. At a charge of 0 the defect has the localised hole. It is shared by two S, which close from 3.39 to 2.90 Å and hold 29% and 15% of its orbital.", "These energies put the crystal 3 meV per atom above its competing phases of other formulas, which is within the functional's error, so it is taken as level with them, which narrows the chemical potentials' range or fixes them.", "These further numbers aren't settled. The distortion that traps the hole costs 0.92 eV, so that its light would peak at 1.83 eV.", "Only the nearest neighbours are listed, so longer bonds may be left out. HSE06 often makes so wide a gap too narrow, by a few tenths of an eV or, in the widest, by over 2 eV, so levels may lie further from one edge or both than is given, and one just inside the true gap may be missed. The edges' error also passes into the formation energies of charged states, and of those with a shallow or localised carrier."]}, "run_times": {"this_property": ["Our DFT code, r²SCAN single point (8 atoms, 72 k-points): 7 s on 4 vCPUs (AMD EPYC).", "Our DFT code, HSE06 single point (8 atoms, 72 k-points): 14 s on 16 vCPUs (AMD EPYC).", "Our DFT code, r²SCAN single point with band energies (8 atoms, 144 k-points, bands at 4 k-points): 9 s on 4 vCPUs (AMD EPYC).", "Our DFT code, r²SCAN DFPT Γ-point phonons, permittivity and Born charges with their ground state (8 atoms, 128 k-points, further k-points of its own for the field's response): 27 s on 16 vCPUs (AMD EPYC).", "pydefect, finite-size charge corrections, 11 runs: 1 to 2 s each on 4 vCPUs (AMD EPYC), summing to 20 s.", "Its runs, timed or not, include those on the perfect crystal, and any on an element, but not those behind its hull of competing phases."]}}